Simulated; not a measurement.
{"formula": "TiPdAs", "space_group": "P-62m", "property": "orbital make-up of the electronic states", "method": {"name": "r²SCAN, with Löwdin's projections of the states", "program": "our DFT code", "known_error": "In our tests on 61 crystals, our DFT code and VASP agreed within 0.05 eV on a centre and 1 point on a share nine times in ten, but another choice of orbitals often changes a share by 10 to 60% of itself, and typically moves a centre by 0.1 eV, or by 0.3 for an early metal's d and 0.7 for a metal's p."}, "notes": ["Our DFT code projects the states on free atoms' orbitals, made orthogonal by Löwdin's method, and our own script averages over energy, so counts and shares are approximate.", "A shell's centre is the mean energy of the middle 80% of its filled states, over all its element's atoms, and its marks are the means around their 10% and 90% points. Its count includes its share of the bonds, so a formally empty shell has one too.", "Energies are from the Fermi level, and states are counted down to −12 eV, or −17 for Ti 3d, As 4s and As 4p. A shell may have gaps between its marks, so its centre is a mean and needn't be a level. Weight in a distant band can pull a mark far out, and the centre too.", "Densities of states are of both spins, and are converged to about 5%, except beside narrow peaks and in dips. Those at the Fermi level are averaged over about 0.1 eV, so beside a steep edge they take in its tail.", "The rest of the states lies in shells that aren't named, such as most elements' outer s, or in no orbital, as between the atoms. Most metals' empty p shells aren't projected on, so their neighbours' counts and shares take in part of that weight.", "The remaining notes are on the crystal's structure and ground state.", "r²SCAN can give a metal moments that are too large, or that the real one lacks, and can choose the wrong order."], "caution": "The crystal's structure or ground state is in some doubt; see the notes after the results.", "structure": {"cell": {"a": 6.536, "c": 3.847}, "sites": [["Ti", "3f", 0.4109, 0, 0], ["Pd", "3g", 0.7404, 0, 0.5], ["As", "1a", 0, 0, 0], ["As", "2d", "1/3", "2/3", 0.5]], "relaxed_in": "r²SCAN", "starting_structure": "a calculated one from the Materials Project"}, "values": {"filled_shells": {"Ti 3d": {"electrons_per_atom": 2.9, "centre_eV": -2.06, "lower_mark_eV": -5.8, "upper_mark_eV": -0.4}, "Pd 4d": {"electrons_per_atom": 9.1, "centre_eV": -4.11, "lower_mark_eV": -6.1, "upper_mark_eV": -2.0}, "As 4s": {"electrons_per_atom": 1.6, "centre_eV": -12.66, "lower_mark_eV": -13.3, "upper_mark_eV": -7.9}, "As 4p": {"electrons_per_atom": 3.9, "centre_eV": -4.76, "lower_mark_eV": -6.8, "upper_mark_eV": -1.7}}, "states_at_the_fermi_level_per_eV_per_atom": 0.13, "mean_states_per_eV_per_atom_in_ranges_from_the_fermi_level": {"−1.5 to 0 eV": 0.55, "−0.3 to 0 eV": 0.23, "0 to 0.3 eV": 0.48, "0 to 1.5 eV": 0.95}, "shares_at_the_fermi_level_percent": {"Ti 3d": 80, "Pd 4d": 8, "As 4p": 5, "As 4s": 1, "the rest": 7}, "states_at_the_fermi_level_per_eV_per_atom_of_its_element": {"Ti 3d": 0.31, "Pd 4d": 0.031, "As 4s": 0.003, "As 4p": 0.018}}, "ground_state": {"method": "r²SCAN", "program": "our DFT code", "energy_above_hull_meV_per_atom": 36, "magnetic_order": "antiferromagnetic"}, "notes_on_the_results": {"notes": ["Within 1.5 eV of the Fermi level the density of states, per eV and atom and averaged over about 0.1 eV, is highest (1.33) at +1.05 eV. It stays above half of that from +0.23 to +1.43 eV. Within 1.5 eV of the Fermi level it is lowest (0.10) at −0.10 eV.", "The remaining notes are on the crystal's structure and ground state.", "The ground state's bands, in r²SCAN, touch or overlap only slightly, and that functional can close a real gap."]}, "run_times": {"this_property": ["Our DFT code, r²SCAN single point with density of states (18 atoms, 245 k-points, 1,296-point k-mesh for the density of states, spin-polarised): 71 s on 16 vCPUs (AMD EPYC)."]}}